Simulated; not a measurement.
{"formula": "Sr2ZnBiP", "space_group": "P2_1/m", "property": "point defect", "of": {"defect": "C on P's site"}, "method": {"name": "HSE06 supercell at one k-point, with the atoms held where r²SCAN+rVV10 left them after a search in PBEsol, and corrected for its size", "program": "VASP 6.6.1, with our DFT code for the band gap and the permittivities, and pydefect 0.10.1 for the correction"}, "notes": ["Charges from +3 to −1 were calculated, in a supercell of 50 atoms whose images lie 11.2 Å apart. There, at one mean-value k-point, away from Γ, VASP relaxed 18 defect structures with PBEsol, and then, with r²SCAN+rVV10, the best at each charge that the defect held. A relaxation stops, often at its first step in the second functional, once it is predicted to gain under 4 meV more in the first or 8 meV in the second, and that gain is counted. One that runs out of steps may have up to 50 meV left. The size correction (after Kumagai and Oba) uses a static permittivity of 13 to 20 by axis.", "Only the nearest neighbours are listed, so longer bonds may be left out.", "The remaining notes are on the crystal's structure and ground state.", "Without spin–orbit coupling, the gap in r²SCAN+rVV10 of a compound of Pb, Bi or Po can be far wider than the real one, as it is in PbTe and Bi₂Te₃.", "With spin–orbit coupling a gap in r²SCAN+rVV10 is usually too narrow, so it needn't be nearer the real one than the gap without."], "values": {"host_band_gap_eV": 0.84, "stable_charges": [0, -1], "transition_levels": [{"charges": "0/-1", "above_valence_band_eV": 0.13, "below_conduction_band_eV": 0.7}]}, "structure": {"cell": {"a": 7.585, "b": 4.484, "c": 9.378, "beta": 106.74}, "sites": [["Sr", "2e", 0.1946, 0.25, 0.3932], ["Sr", "2e", 0.2259, 0.25, 0.9733], ["Zn", "2e", 0.5191, 0.25, 0.74], ["Bi", "2e", 0.6938, 0.25, 0.3014], ["P", "2e", 0.8286, 0.25, 0.8235]], "relaxed_in": "r²SCAN+rVV10", "starting_structure": "a calculated one from the Alexandria database"}, "ground_state": {"method": "r²SCAN+rVV10", "program": "our DFT code", "energy_above_hull_meV_per_atom": 3, "magnetic_order": "none"}, "notes_on_the_results": {"notes": ["VASP then ran HSE06 on three of the defect's structures and on the perfect cell, with the atoms held. Those are the states that were stable in r²SCAN or might become so, and the hybrid hasn't tested any other charge. The valence-band top is the perfect cell's highest level, moved by r²SCAN's step from its k-point to the true top, and the gap of 0.8 eV is HSE06's by our DFT code. These values leave out spin–orbit coupling, which narrows the ground state's gap by 0.14 eV.", "As the Fermi level rises through the gap, the defect's charge goes from 0 to −1. (0/−1) lies 0.13 eV above the valence-band top and 0.70 eV below the conduction-band bottom. No positive state was found to be stable in the gap.", "Counting from the valence-band top, the study from r²SCAN+rVV10's energies, in the same gap, has (0/−1) at 0.16 eV.", "At a charge of −1, it has 1 Zn at 1.92 Å and 5 Sr at 2.61 to 2.85 Å, where P had 1 Zn at 2.25 Å and 5 Sr at 2.94 to 3.05 Å. At a charge of 0, with one unpaired electron and 64% of the atoms' spin on one C, it has 1 Zn at 1.92 Å and 5 Sr at 2.72 to 2.95 Å, where P had 1 Zn at 2.25 Å and 5 Sr at 2.94 to 3.05 Å."], "on_the_method": {"known_error": "Only two deep acceptors' levels were checked, which were 0.06 and 0.13 eV deeper than measured."}}, "run_times": {"this_property": ["Our DFT code, r²SCAN single point, 2 runs (10 atoms): 10 s (36 k-points) and 22 s (120 k-points) on 4 vCPUs (AMD EPYC).", "Our DFT code, r²SCAN single point with band energies (10 atoms, 72 k-points, bands at 134 k-points): 13 s on 16 vCPUs (AMD EPYC).", "Our DFT code, r²SCAN single point with band energies, 2 runs (10 atoms, 72 k-points): 16 s (bands at 16 k-points) and 16 s (bands at 15 k-points) on 4 vCPUs (AMD EPYC).", "Our DFT code, HSE06 single point with band energies (10 atoms, 50 k-points, bands at 1 k-point): 1.7 min on 16 vCPUs (AMD EPYC).", "Our DFT code, r²SCAN single point with band energies (10 atoms, 72 k-points, bands at 4 k-points): 19 s on 4 vCPUs (Intel Xeon).", "Our DFT code, r²SCAN DFPT Γ-point phonons, permittivity and Born charges with their ground state (10 atoms, 120 k-points, further k-points of its own for the field's response): 1.9 min on 16 vCPUs (AMD EPYC).", "pydefect, finite-size charge corrections, 25 runs: 2 to 4 s each on 4 vCPUs, summing to 62 s.", "Its runs, timed or not, include those on the perfect crystal, and the semilocal search for the defect's structures."]}}